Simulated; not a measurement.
{"formula": "KV3O7", "space_group": "C2/m", "property": "refractive index and optical absorption", "method": {"name": "r²SCAN+U by independent particles, moved to HSE06's gap, without excitons, local fields, phonons or spin–orbit coupling", "program": "dft", "known_error": "We have no test on magnets, and in our tests on 54 other crystals with direct gaps over 1.2 eV, it missed the refractive index measured below the gap by 3% on average."}, "notes": ["HSE06 can hold up moments and open a false gap in a compound that is really a metal, as many with one d electron or a mixed valence are.", "The onsets share the error of HSE06's gap. In our tests on seven magnetic oxides of Ti or V, HSE06's gap was 0.9 to 2.2 eV wider than the measured one.", "Coordinates of k are in the reciprocal axes of the conventional cell.", "The remaining notes are on the crystal's structure and ground state.", "r²SCAN+U can choose the wrong magnetic order, or give one to a crystal that really has none.", "A U can give moments to a compound with one d electron that really has none, as it does the metal SrVO₃, and VO₂, whose ions really pair."], "caution": "Some of these results are doubtful; see the notes after them.", "values": {"refractive_index_at_long_wavelengths": 2.19, "electronic_permittivity": 4.8, "refractive_index_at_589_nm": 2.42, "refractive_index_at_589_nm_by_polarisation": {"along b": 2.17, "at 48° from c": 2.31, "at 10° from a": 2.73}, "birefringence_at_long_wavelengths": 0.267, "birefringence_at_589_nm": 0.561, "abbe_number": null, "onset_of_direct_absorption_at_1_per_μm_eV": 2.31, "onset_above_band_gap_eV": 0.07, "onset_of_direct_absorption_at_10_per_μm_eV": 2.66, "direct_absorption_at_589_nm_per_μm": 0, "efficiency_of_an_ideal_solar_cell_0.5_μm_thick_by_direct_absorption_percent": 15.5}, "structure": {"cell": {"a": 16.14, "b": 3.726, "c": 12.042, "beta": 127.96}, "sites": [["K", "4i", 0.1749, 0, 0.0857], ["V", "4i", 0.0608, 0, 0.6776], ["V", "4i", 0.2098, 0, 0.5563], ["V", "4i", 0.4475, 0, 0.7363], ["O", "4i", 0.066, 0, 0.3241], ["O", "4i", 0.1038, 0, 0.5763], ["O", "4i", 0.1678, 0, 0.8382], ["O", "4i", 0.2995, 0, 0.4947], ["O", "4i", 0.3178, 0, 0.7264], ["O", "4i", 0.4647, 0, 0.0947], ["O", "4i", 0.4729, 0, 0.3368]], "relaxed_in": "r²SCAN+U (U = 1 eV on V)", "starting_structure": "a calculated one from the Alexandria database"}, "ground_state": {"method": "r²SCAN+U", "program": "dft", "energy_above_hull_meV_per_atom": 5, "magnetic_order": "ferromagnetic", "kind_of_order_is_decided_in_this_method": false}, "notes_on_the_results": {"notes": ["Every transition is moved up by 1.33 eV, which makes the least direct gap 2.30 eV, as in HSE06. The band gap in HSE06 is 2.24 eV, and without phonons nothing is absorbed between the two.", "The transition across r²SCAN+U's least direct gap, at a point near k = (0.01, 0.49, 0.26), is forbidden or nearly so: its Kane energy 2|p|²/m is under 0.01 eV. No transition at that point up to 3.0 eV higher has a mean Kane energy of 1 eV.", "Some polarisation reaches 1 per μm at 2.30 eV, and at 2.58 eV all of them do, a spread of 0.28 eV. The first polarisation lies at 4° from a and the last perpendicular to the ab plane, 86° apart.", "Up to 9 eV, the mean ε₂, smoothed by 0.1 eV, has peaks of 3.4 at 3.0 eV, 4.8 at 5.9 eV and 5.8 at 8.1 eV.", "The mean index rises by 0.2211 from 656 to 486 nm, for an Abbe number of 6.4, which doesn't count, since the crystal absorbs at or near those wavelengths.", "Sunlight (AM1.5G) offers 10.0 mA/cm² above the band gap of 2.24 eV, of which a film 500 nm thick on a mirror, with no reflection at its front, absorbs 8.7 by direct transitions. With only the radiative loss of a perfect absorber with that gap, a film's efficiency would be 15.5%. That is as uncertain as the absorption near the edge.", "The shift exceeds the gap that it corrects, so the strength of the absorption near the edge is uncertain. Where that absorption is strong, the index is uncertain too, even at long wavelengths. In a magnet one shift for all transitions is crude, and those within an ion's own shell, which colour many such crystals, are missing.", "The remaining notes are on the crystal's structure and ground state.", "The magnetic order is undecided, since the lowest states are too close to rank with confidence."]}, "run_times": {"this_property": ["HSE06 single point with band energies (22 atoms, 36 k-points, bands at 8 k-points, spin-polarised): 1.7 min on 16 vCPUs (AMD EPYC).", "r²SCAN+U single point with independent-particle optics (22 atoms, 160 k-points, 80-point k-mesh for the optics, 185 bands, k·p interpolation between the k-points, spin-polarised): 74 s on 16 vCPUs (Intel Xeon).", "r²SCAN+U single point with independent-particle optics (22 atoms, 160 k-points, 1 k-point for the optics, 59 empty bands, spin-polarised): 80 s on 16 vCPUs (Intel Xeon).", "Together these used 69 vCPU-minutes."]}}